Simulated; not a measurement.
{"formula": "NaTeO2Br", "space_group": "P2_1/m", "property": "effective masses", "method": {"name": "r²SCAN without spin–orbit coupling or phonons, as the bare bands' conductivity masses, averaged over each edge's carriers at 300 K", "program": "The DFT code and BoltzTraP2 26.3.1", "known_error": "In our tests against HSE06 with spin–orbit coupling, r²SCAN's mean masses were 8% off for the electrons of 12 semiconductors and 13% off for the holes of nine, which were mostly too light."}, "notes": ["A carrier's mass is the harmonic mean over directions.", "The distance to the next band is the least at one k-point, among the states within 0.1 eV of the edge.", "Spin–orbit coupling on its heavy atoms can change the masses markedly.", "Coordinates of k are in the reciprocal axes of the conventional cell.", "The remaining notes are on the crystal's structure and ground state.", "The gap in r²SCAN is typically 20 to 30% too narrow, by our tests."], "structure": {"cell": {"a": 6.796, "b": 4.059, "c": 7.431, "beta": 101.91}, "sites": [["Na", "2e", 0.181, 0.25, 0.4209], ["Te", "2e", 0.1592, 0.25, 0.9105], ["Br", "2e", 0.5279, 0.25, 0.7353], ["O", "2e", 0.0133, 0.25, 0.6757], ["O", "2e", 0.9414, 0.25, 0.0677]], "relaxed_in": "r²SCAN", "starting_structure": "a calculated one from the Alexandria database"}, "values": {"electron_mass_mₑ": 1.1, "electron_masses_by_direction_mₑ": {"along b": 0.46, "at 2° from c": 2.5, "at 2° from the normal to the bc plane": 23}, "electron_density_of_states_mass_mₑ": 4.5, "effective_density_of_conduction_states_at_300_K_per_cm3": 2.4e+20, "conduction_bottom_at": "near k = (0.22, 0.36, −0.5)", "distance_to_the_next_conduction_band_eV": 0.48, "hole_mass_mₑ": 1.2, "hole_masses_by_direction_mₑ": {"at 12° from [10−1]": 0.73, "along b": 1.4, "at 7° from [101]": 2.1}, "hole_density_of_states_mass_mₑ": 1.3, "effective_density_of_valence_states_at_300_K_per_cm3": 3.6e+19, "valence_top_at": "zone-boundary point k = (0.5, 0, −0.5)", "distance_to_the_next_valence_band_eV": 0.18}, "ground_state": {"method": "r²SCAN", "program": "dft", "energy_above_hull_meV_per_atom": 74, "magnetic_order": "none"}, "run_times": {"this_property": ["r²SCAN single point with band energies, 3 runs (10 atoms, 48 k-points): from 15 s (bands at 1 k-point) to 24 s (bands at 78 k-points) on 4 vCPUs (Intel Xeon), summing to 55 s.", "r²SCAN single point with band energies, 4 runs (10 atoms, 48 k-points): from 6 s (bands at 280 k-points) to 11 s (bands at 265 k-points) on 16 vCPUs, summing to 34 s.", "BoltzTraP2, band interpolation and Boltzmann transport (10 atoms, 5 bands, 602 irreducible k-points): 25 s on 4 vCPUs (Intel Xeon).", "Together these used 14 vCPU-minutes."]}}